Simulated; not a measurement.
{"formula": "LaOCl", "space_group": "P4/nmm", "property": "relaxed structure and ground state", "method": {"name": "optB86b-vdW", "program": "VASP 6.6.1", "in_general": "The crystal is relaxed with density functional theory in VASP, a plane-wave PAW code, using optB86b-vdW, a nonlocal van der Waals functional, with spin. DFT starts from a learned potential's guess (PET-MAD or PET-OMat) where that lies near the starting structure, and from the starting structure too where the guess goes far. A few collinear magnetic orders are tried wherever a moment survives, and the relaxation keeps the starting symmetry unless such an order lowers it. All this is at 0 K, for perfectly ordered crystals, without zero-point energy, spin–orbit coupling or a Hubbard U. VASP gives the energies, forces and stresses, and our own optimiser moves the atoms and the cell, with the stress corrected for the finite cutoff."}, "values": {"volume_Å3_per_atom": 19.27, "density_g_per_cm3": 5.47, "formation_energy_eV_per_atom": -3.413, "band_gap_eV": 3.98, "least_direct_gap_eV": 3.98, "magnetic_order": "none"}, "structure": {"origin_choice": 2, "cell": {"a": 4.095, "c": 6.896}, "sites": [["La", "2c", 0.25, 0.25, 0.1762], ["O", "2a", 0.75, 0.25, 0], ["Cl", "2c", 0.25, 0.25, 0.6312]], "relaxed_in": "optB86b-vdW", "starting_structure": "a measured one from the Crystallography Open Database", "before_relaxation": {"space_group": "P4/nmm", "origin_choice": 2, "cell": {"a": 4.12, "c": 6.883}, "sites": [["La", "2c", 0.25, 0.25, 0.1756], ["O", "2a", 0.75, 0.25, 0], ["Cl", "2c", 0.25, 0.25, 0.6299]]}}, "measured": ["Measured at 293 K: a = 4.120 Å and c = 6.883 Å (Maslen et al., Acta Crystallographica B, 1996; COD 2101549). The relaxed volume is 1.0% smaller. In the measured cell, the relaxed fractional coordinates put every atom within 0.01 Å of its measured place."], "notes_on_the_results": {"notes": ["Relaxed LaOCl: space group P4/nmm, 6 atoms in the primitive cell, 19.27 Å³ per atom, 5.47 g/cm³", "Neighbours: La has 4 O at 2.38 Å and 5 Cl (1 at 3.14 and 4 at 3.19 Å) [1 more Cl at 3.76 Å]. O has 4 La at 2.38 Å. Cl has 5 La (1 at 3.14 and 4 at 3.19 Å). The shortest La–La distance is 3.78 Å.", "Formation energy: −3.413 eV per atom, from double hcp La (space group P6_3/mmc), O₂ molecules and Cl₂ molecules.", "Magnetism: no moments survive from a start with parallel spins.", "Band gap (optB86b-vdW): 3.98 eV, direct, at Γ."]}, "run_times": {"this_calculation": ["VASP, optB86b-vdW single point, 2 runs (6 atoms): 52 s (150 k-points) and 57 s (75 k-points, spin-polarised, light settings) on 16 vCPUs (AMD EPYC).", "The learned potential PET-OMat, finite-difference Hessian to precondition DFT's relaxation (6 atoms): 10 s on 4 vCPUs (AMD EPYC).", "VASP, optB86b-vdW relaxation (6 atoms, 75 k-points, 4 steps): 83 s on 16 vCPUs (AMD EPYC).", "VASP, optB86b-vdW single point with band energies (6 atoms, 72 k-points, bands at 82 k-points): 68 s on 16 vCPUs (AMD EPYC).", "Together these used 70 vCPU-minutes."]}}